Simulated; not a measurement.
{"film": "amorphous Ga–Zn oxide (Ga:Zn = 5:1)", "defect": "one added H", "method": "Plane-wave PAW DFT in VASP 6.6.1, with the potentials In_d, Ga_d_GW, Zn, O and H, at 450 eV, in a periodic amorphous cell of about 72 metal atoms, made self-consistent at the one k-point (¼, ¼, ¼). Each run begins with a rough one in PBEsol, which in a charged cell gives a BRMIX warning, as it starts from neutral atoms. Every run is a single point at a structure that r²SCAN relaxed in our DFT code, in a cell that a learned potential had quenched. A defect's structure is a minimum from a search about one site. It needn't be the lowest there, nor its charge the stable one. The cell has one defect for about 100 O, and a uniform background cancels any charge. Its O are matched to the perfect film's by the least movement, which also names any vacant site, and a distance from the defect is from the nearest of that site and its H. r²SCAN and LAK are meta-GGAs, and HSE06 is a screened hybrid. A quadrupole coupling, as NMR sees it, is C_Q = eQV_zz/h, where V_zz is the largest principal value in size of the electric field gradient at the nucleus, with the atoms at rest and no spin. η is that tensor's asymmetry, from 0 to 1, and near 1 the sign of C_Q means little. Q is 2.85783 for ²H, −25.58 for ¹⁷O, 772 for ¹¹⁵In, 107 for ⁷¹Ga and 122 for ⁶⁷Zn, in mb (Pyykkö, Mol. Phys. 116, 1328, 2018), the last good to 8%. The cores are frozen, so their polarisation is left out. The atoms described are any H, any hydroxyl's O, the nearest metal to any H on metal and, where electrons are trapped, the nearby metal or pair of metals whose spheres gain most s electrons in r²SCAN. Beside an H, those must also match the metals that hold the electrons in our DFT code. If that leaves no O or no metal, the most changed one is added, which is that within 4 Å whose 1s level the defect moves most, up or down. In, Ga and Zn count as bonded to O within 2.65, 2.35 and 2.5 Å, and to H within 2.45, 2.2 and 2.25, and H to O within 1.3.", "film's_making": "The film is modelled by 8 cubic, periodic and stoichiometric cells of 174 atoms, with no surface and no hydrogen of their own. A learned potential cooled each from a melt, at 10 K/ps from 1,900 to 700 K, at no pressure. r²SCAN relaxed the cells to zero pressure, though a cube keeps a shear stress of about 1 GPa, and aged them: it put a vacancy (neutral, and +2) or a proton at each O, or a hydride beside each metal atom, relaxed, undid that and relaxed again, and kept any form that was over 0.04 eV lower with no O–O or metal–metal bond. A wider search can still find lower ones. A sputtered or ALD film isn't made so, and its structure may differ.", "known_errors": "Against PySCF's r²SCAN with all electrons in 11 small molecules, the gradients at In, Ga and Zn were on average 10 to 12% too small with the usual potentials, and 2 to 4% with semicore ones, which free the next s and p shells. With either they were about 4% too small at O, and 3% too large at H. In four cells of amorphous InGaZnO₄, semicore potentials raised In's by 10%, Ga's by 9% and Zn's by 4%. No value here is corrected for that. In five defects' cells with the usual potentials, a cutoff of 600 eV or four k-points moved an element's in r²SCAN by under 1% on average. No larger cell was tried, and no second code has repeated a film.", "lab_check": "Against seven measured couplings of Zn, Ga and O in crystalline oxides and hydroxides, r²SCAN's median miss was 20%, which misses our bar of 15%, LAK's 20% and HSE06's 18%. r²SCAN's were 20 to 26% too small at three Ga, 43% at the one Zn, and up to 17% too large at three O. With semicore potentials, which we tried afterwards, its median miss was 18%. We found none at In or H, or in a film.", "series": "Quadrupole couplings: added H atoms in amorphous Ga–Zn oxide (Ga:Zn = 5:1)", "cell": {"name": "cell 4, site 169", "atoms_with_no_defect": "Ga60 Zn12 O102", "side_Å": 12.78, "film's_density_g/cm³": 5.2}, "charge": "−1", "hydrogen_is": "a hydroxyl", "atoms_within_4_Å_of_the_defect_or_described_below,_by_their_numbers_in_this_cell,_xyz_in_Å": "H 174: 0.00 0.00 0.00; O 169: -0.79 0.55 0.15; O 119: 2.03 -0.81 -0.46; O 120: 1.41 1.89 0.20; Ga 37: -2.14 -0.38 1.05; Ga 46: -0.32 2.45 0.68; O 163: -1.21 -1.99 1.28; Ga 24: 2.58 0.48 0.77; O 87: 1.69 -0.10 2.29; Zn 64: 1.59 -2.55 0.22; O 173: -2.70 -1.41 -0.64; Ga 11: 1.44 2.44 -1.55; O 102: 0.10 -3.21 -1.00; Ga 54: -1.62 -2.92 -0.43; O 98: -1.84 0.24 3.00; O 160: 1.97 1.02 -2.75; Ga 27: 2.84 -0.45 -2.09; O 115: -0.04 2.56 2.61; O 132: -3.54 0.90 0.99; Ga 53: -2.72 2.67 0.73; O 109: -0.30 -0.22 -3.87; O 103: 0.08 2.78 -2.79", "about_this_form": ["The perfect film here is a lower form of the cell, to which the search for this defect led.", "Its H is bonded as at charge +1, and metals nearby trap the two further electrons. Except in Ga-rich films with no In, such forms nearly always lie over their site's form at +1 in HSE06, even with the Fermi level at the conduction edge."], "nuclei": [{"nucleus": "²H of atom 174", "is": "a hydroxyl's H", "neighbours_(and_how_many_O_each_metal_has)": "nearest O at 0.970 and 2.23 Å; its O has Ga at 1.87 Å (5 O), Ga at 2.03 Å (4 O)", "C_Q_MHz": {"r²SCAN": 0.281, "LAK": 0.281, "HSE06": 0.283}, "η": {"r²SCAN": 0.07, "LAK": 0.07, "HSE06": 0.07}}, {"nucleus": "¹⁷O of atom 169", "is": "a hydroxyl's O", "neighbours_(and_how_many_O_each_metal_has)": "Ga at 1.87 Å (5 O), Ga at 2.03 Å (4 O); H at 0.970 Å", "from_the_defect_Å": 0.97, "in_the_perfect_film": "Ga at 1.86 Å (4 O), Ga at 1.86 Å (4 O), Ga at 1.95 Å (5 O)", "moved_from_there_Å": 1.24, "in_the_perfect_film_in_r²SCAN": {"C_Q_MHz": 5.03, "η": 0.53}, "C_Q_MHz": {"r²SCAN": -6.69, "LAK": -6.84, "HSE06": -6.73}, "η": {"r²SCAN": 0.82, "LAK": 0.71, "HSE06": 0.85}}, {"nucleus": "⁷¹Ga of atom 53", "is": "a metal with a share of the trapped electrons", "neighbours": "O at 1.84, 1.97 and 1.98 Å; nearest metal Ga at 2.41 Å", "from_the_defect_Å": 3.88, "in_the_perfect_film": "O at 1.80, 1.86, 1.86 and 1.86 Å; nearest metal Zn at 2.76 Å", "moved_from_there_Å": 0.41, "s_electrons_gained_in_r²SCAN": 0.14, "in_the_perfect_film_in_r²SCAN": {"C_Q_MHz": -18.5, "η": 0.68}, "C_Q_MHz": {"r²SCAN": -32.2, "LAK": -33.7, "HSE06": -33.9}, "η": {"r²SCAN": 0.53, "LAK": 0.51, "HSE06": 0.5}}, {"nucleus": "⁷¹Ga of atom 46", "is": "a metal with a share of the trapped electrons", "neighbours": "O at 1.88, 1.95, 2.03 and 2.09 Å; nearest metal Ga at 2.41 Å", "from_the_defect_Å": 2.56, "in_the_perfect_film": "O at 1.81, 1.83, 1.86 and 1.87 Å; nearest metal Ga at 2.93 Å", "moved_from_there_Å": 0.43, "s_electrons_gained_in_r²SCAN": 0.05, "in_the_perfect_film_in_r²SCAN": {"C_Q_MHz": -14.3, "η": 0.39}, "C_Q_MHz": {"r²SCAN": -32.3, "LAK": -33.7, "HSE06": -33.6}, "η": {"r²SCAN": 0.17, "LAK": 0.18, "HSE06": 0.18}}], "other_atoms_within_4_Å": {"columns": "the atom (and its neighbours), its distance from the defect in Å, C_Q in MHz in the perfect film in r²SCAN, the same here in r²SCAN, LAK and HSE06, and η here in r²SCAN", "rows": ["O 119 (Ga2Zn) 2.23 5.29 4.48 4.12 4.66 0.58", "O 120 (Ga3) 2.36 5.95 5.88 5.56 6.03 0.33", "Ga 37 (5 O) 2.42 -27.1 -21.0 -21.4 -21.9 0.30", "O 163 (Ga3) 2.66 4.99 5.04 4.71 5.23 0.63", "Ga 24 (5 O) 2.73 -12.0 10.1 10.2 10.4 0.62", "O 87 (Ga3, was Ga2) 2.85 4.99 5.30 5.03 5.42 0.41", "Zn 64 (4 O) 3.02 21.4 20.8 21.2 21.3 0.76", "O 173 (Ga3) 3.11 4.84 4.93 4.52 5.16 0.58", "Ga 11 (5 O, was 4 O) 3.23 -16.1 -17.3 -17.4 -18.1 0.89", "O 102 (Ga2Zn) 3.36 -4.37 -4.11 -3.90 -4.31 0.96", "Ga 54 (5 O) 3.37 17.0 16.6 16.9 17.2 0.84", "O 98 (Ga3) 3.53 6.60 6.58 6.23 6.76 0.21", "O 160 (Ga3) 3.53 4.96 4.87 4.51 5.05 0.55", "Ga 27 (4 O) 3.56 -9.5 -7.2 -7.1 -7.3 0.91", "O 115 (Ga2Zn) 3.66 -4.39 -2.69 -2.62 -2.79 0.93", "O 132 (Ga3Zn, was Ga3) 3.78 4.56 4.66 4.44 4.81 0.30", "O 109 (Ga3) 3.89 5.28 4.85 4.45 5.05 0.28", "O 103 (Ga2Zn) 3.94 5.07 4.42 4.01 4.65 0.31"]}, "run_times": ["r²SCAN ground state, with core levels and field gradients, in VASP, 2 runs (174 to 175 atoms): 599 to 635 s each on 16 vCPUs (AMD EPYC, Intel Xeon).", "LAK ground state, with core levels and field gradients, in VASP (175 atoms): 617 s on 16 vCPUs (Intel Xeon).", "HSE06 ground state, with core levels and field gradients, in VASP (175 atoms): 2,188 s on 16 vCPUs (Intel Xeon)."]}